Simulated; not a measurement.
{"material": "amorphous Al₇₀Hf₁₃Si₉La₈ oxynitride with 7% N", "nominal_atomic_percent": {"Al": 27.39, "Hf": 5.09, "La": 3.13, "N": 4.26, "O": 56.61, "Si": 3.52}, "how_its_cells_were_made": "The learned potential PET-MAD-S 1.6 cooled 6 melts of about 99 atoms (starting temperature 3100 to 3600 K) at 69 to 80 K/ps, with its pressure corrected to DFT's, to 45% of their starting temperature, and then to 300 K in a few ps. VASP, in r²SCAN+rVV10 without spin, then relaxed each glass's atoms and volume at 0 K. Springs kept the hot anions from pairing. So fast a quench leaves more disorder than a real glass has, and the composition may really crystallise or unmix.", "cells": 6, "density": {"method": "The volume that VASP's r²SCAN+rVV10 gave after the learned potential's quench.", "known_error": "It was 4% from the measured density (root mean square) in 45 oxide glasses and dense films.", "g_per_cm3": 4.41}, "thermal_conductivity": {"method": "Calculated by the harmonic theory of Allen and Feldman, in r²SCAN+rVV10 without spin, by our plane-wave PAW DFT code. That relaxed each cell's atoms again at its volume, to 0.003 eV/Å, and found its force constants by perturbation theory, at 500 eV and Γ. They were interpolated to 4×4×4 wavevectors, with the long-ranged forces of the Born charges. A mode's diffusivity sums its couplings to the others by the heat flux, and we gave that sum's delta function a Gaussian's standard deviation of 1.4 to 1.5 meV, which is four spacings of the lower half of the modes. The modes have Bose–Einstein statistics, and the structure is frozen at every temperature. Anharmonicity, the long free paths of sound waves, any electrons' heat and a film's interfaces are left out.", "known_error": "It usually reads low, and it failed its check on films. For about 55 bulk oxide glasses at room temperature, it gave a median 0.8 of the measured value, and 0.65 to 1.1 for eight in ten. About a quarter of those were measured as diffusivities, which we multiplied by our own heat capacities. For 19 oxide and nitride films the median was 0.8 too, but that range was 0.5 to 1.6, and it predicted the changes between one laboratory's films no better than assuming none. In–Zn and In–Ga–Zn oxides read 0.45 to 0.75, and no oxide of Hf or Zr could be checked. Other temperatures are nearly unchecked, and the cold values can be much lower still, as Si₃N₄'s was at 100 K.", "numerical_tests": "In tests on three to fourteen oxide cells each, other k-points, a higher cutoff or HSE06 moved the value at 300 K by under 2%. Twice the atoms moved Al₂O₃'s by 2%, and SiO₂'s by −1 ± 8%. VASP's force constants, with our own sum, agreed within 3% in two cells.", "at_300_k_w_per_m_k": 1.02, "its_standard_error_over_the_cells": 0.03, "by_cell_at_300_k_w_per_m_k": {"1": 1.1, "2": 0.983, "3": 0.911, "4": 1.01, "5": 0.999, "6": 1.11}, "thermal_diffusivity_at_300_k_mm2_per_s": 0.435, "by_temperature_w_per_m_k": {"100 K": 0.402, "150 K": 0.622, "200 K": 0.794, "250 K": 0.923, "300 K": 1.02, "400 K": 1.14, "500 K": 1.21, "600 K": 1.26}}, "minimum_thermal_conductivity": {"method": "Cahill and Pohl's formula, for comparison, with the speeds of sound from Voigt's averages of VASP's r²SCAN+rVV10 elastic constants. For those a learned potential proposed how the ions follow a strain.", "known_error": "For about 75 oxides and nitrides, the value at 300 K was a median 1.0 times the measured one, and 0.7 to 1.6 for eight in ten. Such cells' Young's moduli average about a fifth under the measured ones, so the speeds are probably a tenth low.", "longitudinal_and_transverse_speeds_km_per_s": [6.32, 3.51], "at_300_k_w_per_m_k": 1.2, "at_high_temperature_w_per_m_k": 1.4}, "thermodynamics": {"method": "Our harmonic sums over the same r²SCAN+rVV10 modes of our DFT code, at constant volume.", "known_error": "They weren't checked against measurements. They leave out anharmonicity, expansion, the glass transition and the configurational entropy.", "heat_capacity_j_per_g_k": {"100 K": 0.175, "150 K": 0.289, "200 K": 0.387, "250 K": 0.467, "300 K": 0.53, "400 K": 0.617, "500 K": 0.67, "600 K": 0.704}, "vibrational_entropy_at_300_k_j_per_k_and_mole_of_atoms": 15.1, "zero_point_energy_mev_per_atom": 86.4}, "vibrations": {"method": "Our sums over the same harmonic r²SCAN+rVV10 modes and Allen–Feldman diffusivities of our DFT code, with the cells pooled. A participation ratio is 1 where all atoms share a mode's energy equally.", "known_error": "They weren't checked against measurements. In four cells of various glasses, VASP's wavenumbers agreed within about 5 cm⁻¹ (root mean square). So small a cell describes the lowest band poorly, and overstates a localised mode's participation ratio.", "columns": ["per cent of the modes", "their mean diffusivity in mm²/s", "per cent of the conductivity at 300 K", "their mean participation ratio at Γ", "per cent of the infrared intensity at Γ, by the Born charges of every cell"], "by_wavenumber_per_cm": {"0 to 100": [5.1, 0.658, 11.4, 0.13, 0.7], "100 to 200": [12.3, 0.484, 19.6, 0.34, 3.3], "200 to 300": [14.4, 0.5, 22.0, 0.47, 5.5], "300 to 400": [13.9, 0.466, 17.7, 0.46, 10.4], "400 to 500": [12.4, 0.403, 11.9, 0.43, 12.7], "500 to 600": [11.2, 0.334, 7.5, 0.39, 15.7], "600 to 700": [9.9, 0.298, 4.8, 0.33, 17.5], "700 to 800": [8.4, 0.25, 2.7, 0.24, 14.5], "800 to 900": [6.6, 0.217, 1.4, 0.17, 10.5], "900 to 1000": [4.2, 0.184, 0.6, 0.1, 6.0], "1000 to 1100": [1.5, 0.085, 0.1, 0.04, 2.9], "1100 to 1200": [0.2, 0.029, 0.0, 0.02, 0.4]}}, "dielectric_response": {"method": "Perturbation theory in r²SCAN+rVV10 by our DFT code, on a shifted 2×2×2 mesh, with the ions' part from the harmonic modes at Γ. One soft mode can dominate that part in a cell, so these are medians over every cell.", "known_error": "These weren't themselves checked against measurements. In 356 oxide cells both constants were a median 2% above those of a method in VASP, whose static constant erred by about 25% against measured oxides. That one was 1.6 to 1.8 times too high for five of nine films with much La or Zr, and only 0.4 to 0.6 of the four highest measured constants, those of Nb₂O₅, SrTa₂O₆, LaLuO₃ and a bismuth borate.", "electronic_dielectric_constant": 3.22, "static_dielectric_constant": 10.7, "mean_born_charges_e": {"Al": 2.77, "Hf": 4.51, "La": 4.0, "N": -2.26, "O": -2.0, "Si": 3.16}}, "run_times": ["r²SCAN+rVV10 relaxation, perturbation theory with a field and Allen–Feldman sums in our DFT code, 6 runs (97 to 102 atoms): 370 to 475 s each on 16 vCPUs (AMD EPYC)."]}